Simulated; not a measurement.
{"formula": "Ba2Cu2CoO2S2", "space_group": "I4/mmm", "property": "a calculation that gave no result", "of": {"calculation": "the phonons' Boltzmann equation", "settings": {"functional": "r2SCAN", "temperature": 300, "grain": 100}}, "method": {"name": "the phonons' Boltzmann equation, for the crystal as relaxed in r²SCAN", "program": "dft"}, "notes": ["The remaining notes are on the crystal's structure and ground state.", "r²SCAN can choose the wrong magnetic order, or give one to a crystal that really has none.", "r²SCAN puts the magnetic metals Cr, Fe and Co too low in energy beside many of their compounds, so this crystal's energy above the hull may be too high."], "caution": "Some of these results are doubtful; see the notes after them.", "structure": {"cell": {"a": 4.006, "c": 19.366}, "sites": [["Ba", "4e", 0, 0, 0.4036], ["Cu", "4d", 0, 0.5, 0.25], ["Co", "2a", 0, 0, 0], ["O", "4c", 0, 0.5, 0], ["S", "4e", 0, 0, 0.1812]], "relaxed_in": "r²SCAN", "starting_structure": "a calculated one from the Materials Project"}, "ground_state": {"method": "r²SCAN", "program": "dft", "energy_above_hull_meV_per_atom": 90, "magnetic_order": "antiferromagnetic"}, "notes_on_the_results": {"notes": ["The conductivity isn't settled, since the fitted force constants miss the cubic forces by 32.4%, where the limit is 25%. That is a failure of the fit, which in a magnet or a metal can come of the electrons changing their state as the atoms move.", "The remaining notes are on the crystal's structure and ground state.", "In its magnetic order, a distortion strains the crystal by up to 0.9%, which is averaged out in the structure that is given.", "Without a U, the gap in r²SCAN of a compound with moments on an open d shell can be several times too narrow."]}, "run_times": {"this_calculation": ["Drawing of randomly displaced supercells: 1 s on 4 vCPUs (AMD EPYC).", "r²SCAN single point, 50 runs (spin-polarised): from 70 s (54 atoms, 2×2×2 k-mesh) to 8.4 min (90 atoms, 16 k-points) on 16 vCPUs (AMD EPYC), summing to 3.1 h.", "PBEsol+U single point, 5 runs (18 atoms, spin-polarised): from 13 s (24 k-points, light settings) to 55 s (128 k-points) on 4 vCPUs (AMD EPYC), summing to 2.4 min.", "PBEsol+U search for the lowest filling of the orbitals, 2 runs (18 atoms, 15 k-points, spin-polarised, light settings): 9 to 41 s each on 4 vCPUs (AMD EPYC).", "PBEsol+U relaxation (18 atoms, 75 k-points, spin-polarised, 6 steps): 23 s on 16 vCPUs (AMD EPYC).", "PBEsol+U single point with band energies (18 atoms, 128 k-points, bands at 44 k-points, spin-polarised): 27 s on 16 vCPUs (AMD EPYC).", "PBEsol+U single point with band energies (18 atoms, 128 k-points, bands at 5 k-points, spin-polarised): 51 s on 4 vCPUs (AMD EPYC).", "PBEsol+U DFPT permittivity and Born charges with their ground state (18 atoms, 72 k-points, 720-point k-mesh for the field's response in a reduced basis, spin-polarised): 11 min on 32 vCPUs (AMD EPYC).", "phono3py, harmonic phonons, after a fit of force constants to given forces (9 atoms, 1,014 q-points): 17 s on 16 vCPUs (Intel Xeon).", "Together these used 56 vCPU-hours."]}}